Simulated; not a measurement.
{"formula": "WP5O15", "space_group": "P2_1/m", "property": "relaxed structure and formation energy", "method": {"name": "r²SCAN+U+rVV10 (U = 3 eV on W)", "program": "dft", "known_error": "On oxides and halides with a U in our tests, it missed measured formation enthalpies by 0.03 eV per atom and volumes by 2% on average. Its competing phases and elements may have used any of our builds. Put on one zero, their energies agreed within 0.13 meV per atom in nine of ten, but about one magnetic run in fifty ended in another state."}, "notes": ["The values with spin–orbit coupling rest on a further run, with no atom moved and the spins started along c. All the others leave it out.", "The hull is built from a list of measured and predicted phases of these elements, in the same method. Most of those were relaxed by a learned potential and then loosely by DFT, which in a few left the potential's cell as it was.", "The energies of the metals with a U, and of O₂, F₂ and Cl₂, each have a shift that is fitted to measured formation enthalpies.", "A label such as P1 counts that element's sites, in the structure's order.", "The formation energy is relative to W's fitted energy, black P (measured enthalpies usually start from red P or else from white P, which lies higher) and O₂'s fitted energy.", "Its gap is called direct or indirect in the zone of the magnetic cell, which is twice as large as the crystal's primitive cell and folds its bands.", "The formation energy isn't corrected for spin–orbit coupling.", "The magnetic orders were compared without spin–orbit coupling, which is strong on W, and can change which is lowest.", "r²SCAN+U+rVV10 can choose the wrong magnetic order, or give one to a crystal that really has none.", "A U can give moments to a compound with one d electron that really has none, as it does the metal SrVO₃, and VO₂, whose ions really pair."], "caution": "Some of these results are doubtful; see the notes after them.", "values": {"formation_energy_eV_per_atom": -2.14, "energy_above_hull_meV_per_atom": 100, "band_gap_eV": 1.27, "gap_is_direct": true, "least_direct_gap_eV": 1.27, "density_g_per_cm3": 3.32, "volume_Å3_per_atom": 13.8, "magnetic_order": "antiferromagnetic", "kind_of_order_is_decided_in_this_method": true, "net_moment_μB_per_formula_unit": 0.0, "band_gap_with_spin_orbit_eV": 1.19, "dimensions_of_bonding": 2, "is_polar": false, "nearest_neighbours_Å": {"P–O": 1.44, "W–O": 1.86}, "neighbours": {"W": "6 O (2 at 1.86, 2 at 2.01 and 2 at 2.02 Å) [WO₆ octahedron]", "P1": "4 O (1 at 1.46, 1 at 1.47 and 2 at 1.69 Å, the nearest two 128° apart)", "P2 and P3": "4 O at 1.44 to 1.65 Å", "O1, O3 and O7": "1 P at 1.44 to 1.47 Å", "O2, O5 and O9": "2 P at 1.53 to 1.69 Å (125 to 139° apart)", "O4, O6 and O8": "1 P at 1.51 to 1.60 Å and 1 W at 1.86 to 2.02 Å (P–O–W 134 to 147°)"}, "lowest_mixture_of_other_formulas": [{"formula": "P2O5", "space_group": "Pnma", "share_of_atoms": 0.556, "formation_energy_eV_per_atom": -2.201, "structure_is_from": "the Materials Project"}, {"formula": "W2(PO4)3", "space_group": "R-3", "share_of_atoms": 0.27, "formation_energy_eV_per_atom": -2.299, "structure_is_from": "the Materials Project"}, {"formula": "WO(P2O7)", "space_group": "C2/m", "share_of_atoms": 0.175, "formation_energy_eV_per_atom": -2.269, "structure_is_from": "the Materials Project"}], "energy_above_that_mixture_meV_per_atom": 100}, "structure": {"cell": {"a": 5.19, "b": 13.76, "c": 8.347, "beta": 103.51}, "sites": [["W", "2a", 0, 0, 0], ["P", "2e", -0.0508, 0.25, 0.5436], ["P", "4f", 0.1559, 0.5812, 0.66], ["P", "4f", 0.4954, 0.6432, 0.9838], ["O", "2e", 0.1454, 0.25, 0.7005], ["O", "2e", 0.5491, 0.25, 0.9618], ["O", "2e", 0.6597, 0.25, 0.5158], ["O", "4f", -0.002, 0.5348, 0.7841], ["O", "4f", 0.0323, 0.1615, 0.4248], ["O", "4f", 0.2124, 0.1207, 0.9797], ["O", "4f", 0.2821, 0.5116, 0.5737], ["O", "4f", 0.3387, 0.5765, 0.0696], ["O", "4f", 0.381, 0.6424, 0.7955]], "relaxed_in": "r²SCAN+U+rVV10 (U = 3 eV on W)", "before_relaxation": {"source": "a calculated one from the Materials Project", "space_group": "P2_1/m", "cell": {"a": 5.333, "b": 14.048, "c": 8.766, "beta": 102.66}, "sites": [["W", "2a", 0, 0, 0], ["P", "2e", 0.0433, 0.25, 0.5316], ["P", "4f", 0.14, 0.5847, 0.6671], ["P", "4f", 0.4866, 0.6424, 0.9771], ["O", "2e", 0.2927, 0.25, 0.6435], ["O", "2e", 0.5356, 0.25, 0.9702], ["O", "2e", 0.7815, 0.25, 0.5596], ["O", "4f", 0.008, 0.5303, 0.7898], ["O", "4f", 0.0594, 0.1635, 0.3941], ["O", "4f", 0.2299, 0.116, 0.9857], ["O", "4f", 0.2627, 0.5223, 0.573], ["O", "4f", 0.3218, 0.5825, 0.0609], ["O", "4f", 0.3715, 0.6431, 0.7956]]}}, "notes_on_the_results": {"notes": ["DFT reaches this structure both by itself and after a learned potential has taken the relaxation's first steps. No distortion of lower symmetry was looked for, except any that an order of spins or orbitals brings, so the crystal may be unstable against one.", "The crystal's relaxation moved far from the starting structure.", "Through its 6 O, W shares corners with 6 P. Through its 4 O, P1 shares corners with 2 P (P–O–P 125°). Through its 4 O, P2 shares corners with 1 W and 2 P (P–O–P 125 to 138°). Through its 4 O, P3 shares corners with 2 W and 2 P (P–O–P 138 to 139°).", "The strongest bonds, judged by their lengths, form layers, and the shortest contact between those is O–O at 2.65 Å.", "Occupations of the d shells' natural orbitals, out of 1 for each spin, with U = 3 eV on W: W, majority 0.98, 0.37, 0.32 × 2, 0.27 and minority 0.35, 0.32, 0.28, 0.24, 0.16.", "The electrons with a U may settle in several states, and this is the lowest that a search found in this cell.", "The gap in r²SCAN+U+rVV10 may be too narrow, but a U on Mo or W can also open a gap in a crystal that is really a metal."]}, "run_times": {"relaxation_and_ground_state": ["The learned potential PET-MAD, first guess at the structure, which DFT may not use (42 atoms): 26 s on 4 vCPUs (AMD EPYC).", "r²SCAN+U+rVV10 single point, 23 runs: from 11 s (42 atoms, 24 k-points, light settings) to 53 s (84 atoms, 12 k-points, spin-polarised, light settings) on 16 vCPUs (Intel Xeon), summing to 11 min.", "r²SCAN+U+rVV10 search for the lowest filling of the orbitals, 3 runs (spin-polarised, light settings): from 65 s (84 atoms, 4 k-points) to 5.0 min (42 atoms, 6 k-points) on 16 vCPUs (Intel Xeon), summing to 9.8 min.", "r²SCAN+U+rVV10 relaxation, 5 runs (spin-polarised): from 78 s (42 atoms, 16 k-points, 10 steps) to 2.0 min (42 atoms, 80 k-points, 2 steps) on 16 vCPUs (Intel Xeon), summing to 8.2 min.", "r²SCAN+U+rVV10 single point with band energies, 3 runs (84 atoms, spin-polarised): from 55 s (6 k-points, bands at 12 k-points) to 3.6 min (40 k-points, bands at 37 k-points) on 16 vCPUs (Intel Xeon), summing to 7.5 min.", "r²SCAN+U+rVV10+SOC single point with band energies (84 atoms, 6 k-points, bands at 12 k-points): 5.3 min on 16 vCPUs (Intel Xeon).", "Together these used 11 vCPU-hours."]}}